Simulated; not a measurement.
{"formula": "Y4HfIn5", "space_group": "P4/mmm", "property": "relaxed structure and formation energy", "method": {"name": "r²SCAN", "program": "dft", "known_error": "On alloys and other crystals with few anions or none in our tests, it missed measured formation enthalpies by 0.05 eV per atom and volumes by 1.5% on average. Its competing phases and elements may have used any of our builds. Put on one zero, their energies agreed within 0.13 meV per atom in nine of ten, but about one magnetic run in fifty ended in another state."}, "notes": ["DFT took every step of the relaxation. No distortion of lower symmetry was looked for, except any that an order of spins or orbitals brings, so the crystal may be unstable against one.", "The values with spin–orbit coupling rest on a further run, with no atom moved and the spins started along c. All the others leave it out.", "The hull is built from a list of measured and predicted phases of these elements, in the same method. Most of those were relaxed by a learned potential and then loosely by DFT, which in a few left the potential's cell as it was.", "In our tests the cohesive energies of 22 transition metals missed by 0.4 eV per atom on average, and a compound carries its elements' errors in proportion.", "The states at the Fermi level are averaged over about 0.1 eV.", "A label such as Y1 counts that element's sites, in the structure's order.", "The formation energy is relative to hcp Y (ferromagnetic in r²SCAN, unlike the real metal; the moments lower that metal by about 40 meV per Y atom), hcp Hf and tetragonal In.", "Our list of phases has no other structure of this formula, so none was compared.", "r²SCAN can give a metal moments that are too large, or that the real one lacks, and can choose the wrong order."], "caution": "Some of these results are doubtful; see the notes after them.", "structure": {"cell": {"a": 3.769, "c": 17.936}, "sites": [["Y", "2g", 0, 0, 0.188], ["Y", "2g", 0, 0, 0.3958], ["Hf", "1a", 0, 0, 0], ["In", "1d", 0.5, 0.5, 0.5], ["In", "2h", 0.5, 0.5, 0.0857], ["In", "2h", 0.5, 0.5, 0.2925]], "relaxed_in": "r²SCAN", "before_relaxation": {"source": "a calculated one from the Alexandria database", "space_group": "P4/mmm", "cell": {"a": 3.766, "c": 18.124}, "sites": [["Y", "2g", 0, 0, 0.1886], ["Y", "2g", 0, 0, 0.3957], ["Hf", "1a", 0, 0, 0], ["In", "1d", 0.5, 0.5, 0.5], ["In", "2h", 0.5, 0.5, 0.087], ["In", "2h", 0.5, 0.5, 0.2926]]}}, "values": {"formation_energy_eV_per_atom": -0.486, "energy_above_hull_meV_per_atom": 77, "cohesive_energy_eV_per_atom": 3.97, "band_gap_eV": 0.0, "states_at_fermi_level_per_eV_per_atom": 0.44, "unenhanced_sommerfeld_coefficient_mJ_per_K2_per_mol_of_atoms": 1.04, "density_g_per_cm3": 7.22, "volume_Å3_per_atom": 25.48, "magnetic_order": "antiferromagnetic", "kind_of_order_is_decided_in_this_method": false, "net_moment_μB_per_formula_unit": 0.0, "formation_energy_with_spin_orbit_eV_per_atom": -0.491, "band_gap_with_spin_orbit_eV": 0.0, "states_at_fermi_level_with_spin_orbit_per_eV_per_atom": 0.45, "dimensions_of_bonding": 3, "is_polar": false, "nearest_neighbours_Å": {"In–In": 3.07, "Hf–In": 3.08, "Y–In": 3.24}, "neighbours": {"Y1": "8 In (4 at 3.24 and 4 at 3.26 Å), 1 Hf at 3.37 Å and 5 Y (1 at 3.73 and 4 at 3.77 Å)", "Y2": "8 In at 3.25 Å and 6 Y (1 at 3.73, 1 at 3.74 and 4 at 3.77 Å)", "Hf": "8 In at 3.08 Å, 2 Y at 3.37 Å and 4 Hf at 3.77 Å", "In1": "8 Y at 3.25 Å and 6 In (2 at 3.72 and 4 at 3.77 Å)", "In2": "6 In (1 at 3.07, 1 at 3.71 and 4 at 3.77 Å), 4 Hf at 3.08 Å and 4 Y at 3.24 Å", "In3": "8 Y (4 at 3.25 and 4 at 3.26 Å) and 6 In (1 at 3.71, 1 at 3.72 and 4 at 3.77 Å)"}, "lowest_mixture_of_other_formulas": [{"formula": "YIn", "space_group": "Cmcm", "share_of_atoms": 0.6, "formation_energy_eV_per_atom": -0.621, "structure_is_by_analogy": true}, {"formula": "Y3In5", "space_group": "Pnma", "share_of_atoms": 0.267, "formation_energy_eV_per_atom": -0.621, "structure_is_from": "the Materials Project"}, {"formula": "Hf3In", "space_group": "I4/mmm", "share_of_atoms": 0.133, "formation_energy_eV_per_atom": -0.185, "structure_is_by_analogy": true}], "energy_above_that_mixture_meV_per_atom": 77, "lower_form_from_a_second_start": {"space_group": "P4/mmm", "cell": {"a": 3.37, "c": 22.133}, "sites": [["Y", "2g", 0, 0, 0.1936], ["Y", "2g", 0, 0, 0.398], ["Hf", "1a", 0, 0, 0], ["In", "1d", 0.5, 0.5, 0.5], ["In", "2h", 0.5, 0.5, 0.0914], ["In", "2h", 0.5, 0.5, 0.2961]]}}, "notes_on_the_results": {"notes": ["In a separate calculation of its elastic constants at 0 K, a strain lowered the structure's energy, so it came out mechanically unstable. These values are for it undistorted.", "Started from a learned potential's guess instead, DFT relaxes the crystal into another form, with space group P4/mmm and 25.13 Å³ per atom, which is 24 meV per atom lower, and which the energy above the hull doesn't count. That form is antiferromagnetic, with moments of up to 0.27 μB within atomic spheres.", "Neighbours in that form: Y1 has 8 In at 3.29 Å and 4 Y at 3.37 Å [cuboctahedron]. Y2 has 8 In at 3.28 Å and 4 Y at 3.37 Å [cuboctahedron]. Hf has 8 In at 3.13 Å and 4 Hf at 3.37 Å [cuboctahedron]. In1 has 8 Y at 3.28 Å and 4 In at 3.37 Å [cuboctahedron]. In2 has 4 Hf at 3.13 Å, 4 Y at 3.29 Å and 4 In at 3.37 Å [cuboctahedron]. In3 has 8 Y (4 at 3.28 and 4 at 3.29 Å) and 4 In at 3.37 Å [cuboctahedron].", "The other values and the later notes are of the crystal, and not of that form.", "The YIn in the mixture lies 17 meV per atom below a measured form, which is in space group Pm-3m (COD 1539397).", "The magnetic order is undecided, since the lowest states are too close to rank with confidence."]}, "run_times": {"relaxation_and_ground_state": ["The learned potential PET-MAD, first guess at the structure, which DFT may not use (10 atoms): 14 s on 4 vCPUs (AMD EPYC).", "r²SCAN single point, 13 runs (10 atoms): from 11 s (196 k-points, light settings) to 35 s (196 k-points, spin-polarised, light settings) on 4 vCPUs (AMD EPYC), summing to 4.7 min.", "r²SCAN single point, 33 runs (spin-polarised): from 14 s (20 atoms, 98 k-points, light settings) to 84 s (40 atoms, 121 k-points, light settings) on 16 vCPUs (AMD EPYC), summing to 15 min.", "r²SCAN relaxation, 5 runs (10 atoms, spin-polarised): from 13 s (144 k-points, 5 steps) to 44 s (484 k-points, 4 steps) on 16 vCPUs (AMD EPYC), summing to 2.1 min.", "r²SCAN relaxation (10 atoms, 50 k-points, spin-polarised, 3 steps): 22 s on 4 vCPUs (AMD EPYC).", "r²SCAN single point, 2 runs (20 atoms, 128 k-points, spin-polarised, light settings): 54 to 82 s each on 16 vCPUs (AMD EPYC).", "r²SCAN single point with band energies (20 atoms, 196 k-points, bands at 80 k-points, spin-polarised): 49 s on 16 vCPUs (AMD EPYC).", "r²SCAN single point with density of states (20 atoms, 64 k-points, 512-point k-mesh for the density of states, spin-polarised): 31 s on 16 vCPUs (AMD EPYC).", "r²SCAN+SOC single point with density of states (20 atoms, 64 k-points, 512-point k-mesh for the density of states): 2.3 min on 16 vCPUs (AMD EPYC).", "Together these used 6.4 vCPU-hours."]}}